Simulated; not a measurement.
{"property": "core-level binding energies and their shifts (XPS)", "surface": "bare TiN(100)", "species": "SiMe2Cl2 (dichlorodimethylsilane), adsorbed whole. 2 of its Cl are each bonded to 1 Ti of the surface; its Si is bonded to 1 N of the surface.", "structure_from": "r²SCAN+rVV10 in our DFT code relaxed it, after a search with a learned potential. It's the lowest structure found in which the adsorbate stays whole, but the search also met a lower product of a reaction. In that functional it lies at -1.60 eV from the clean slab and the free adsorbate.", "series": ["Core levels after adsorption of the methylchlorosilanes on bare TiN(100), changing the number of Cl", "Core levels after adsorption of SiMe2Cl2 on the metals, nitrides and oxides that meet in selective deposition, changing the surface"], "slab": "The slab was cut from the bulk crystal, with 4 atomic layers. The lowest 2 are held at the bulk's places. Here its cell has 52 Ti, 52 N, Si, 2 C, 6 H and 2 Cl in all, on 1.16 nm², which makes 0.86 of the added species per nm².", "definition": "A binding energy is the energy that takes one electron out of that atom's core shell, with the other electrons relaxed and the nuclei held, as in the main line of an X-ray photoelectron spectrum (XPS). It counts from the Fermi level. For a shift from a gas, the clean face's work function is added. A shift is this line less the other, so that a positive one is a higher binding energy. Its initial-state part is the change in the depth of the shell's Kohn–Sham level without a hole, and its final-state part is the rest, which is negative where the hole is better screened. Satellites, multiplets and vibrations are left out.", "method": "Plane-wave PAW DFT in VASP 6.6.1, in r²SCAN, RPBE and PBEsol, all on that one structure, with a cutoff of 450 eV, real-space projectors, Gaussian smearing of 0.15 eV, a Γ-centred 3×3 mesh, and the Coulomb kernel cut off across the vacuum. The PAW files are Ti_sv, N_GW, Si_GW, C, H and Cl_GW. Each energy is the difference of two self-consistent total energies, with and without the hole (ΔSCF). The hole is spherical and has no spin, and the rest of the core is frozen. The runs have no spin. The electron goes to the Fermi level. Our own classical correction, for a charge and its mirror image with the calculated dipole, takes out the repulsion of the hole's periodic images. Charges are Bader's, from critic2, and count the hole's own. They're only a rough guide to a shift, since a hole makes its atom's basin swell, and the border between two atoms of one element moves easily. So a species' gain of Bader electrons overstates what the hole draws from the slab, most of all where its atom is bonded to the surface. A bond here is a distance within about 0.4 Å of the sum of two covalent radii.", "scale": "The calculation gives only differences, so each functional is made to match one measured line of each element, which no shift depends on: Si 2p3/2 at 107.1 eV in SiH4 gas (our estimate from the 107.3 eV that Ozaki et al., 2016 give for Si 2p, which we take for the doublet's centre); Cl 2p3/2 at 207.39 eV in HCl gas (as given by Beach, 1985); C 1s at 290.84 eV in CH4 gas (as given by Wang and Chong, 2025); Ti 2p3/2 at 453.8 eV from the Fermi level in titanium (as given by the X-Ray Data Booklet); N 1s at 405.52 eV in NH3 gas (as given by Jana and Herbert, 2023).", "known_errors": "Our lab check was on faces of metals, clean and with atoms or small molecules. r²SCAN missed 19 measured shifts of the substrate's own top atoms by 0.07 eV on average, or 20% of their mean size (RPBE by 0.06 eV and PBEsol by 0.06 eV), and by 0.1 at most, and had the right sign in 15 of the 15 of 0.2 eV or more. It missed 34 binding energies by 0.20 eV on average, or 0.05% (RPBE by 0.26 eV and PBEsol by 0.27 eV), and by 0.7 at most. In a change of those from one species or surface to another it missed by 0.29 eV, or 23% of the changes' mean size. That met our own marks. It had no case like this one, with such a species on this sort of substrate, so these values' errors may be larger. The scale of Ti is set in a metallic crystal, and carries over to other materials less well. On such scales r²SCAN's binding energies of gases were off from measurements by -0.1 to +0.1 eV for Sn, -1.2 to -0.3 eV for Ti, -1.1 to -0.3 eV for Cr, +0.3 to +0.4 eV for Fe and +0.2 to +0.9 eV for Co (at most 0.3%), and no other element was tested. A distance between such a line and another element's has that error too, and shifts between like compounds should be surer. On the molecules by which we chose the PAW files, r²SCAN's shifts differed on average from those of all-electron PySCF, whose whole core relaxes, by 0.18 eV for Si (7%; 6 molecules; 0.11 eV in the final-state part alone), 0.09 eV for Cl (3%; 7 molecules; 0.03 eV in the final-state part alone), 0.05 eV for C (1%; 10 molecules; 0.03 eV in the final-state part alone), 0.09 eV for Ti (3%; 3 molecules; 0.10 eV in the final-state part alone) and 0.04 eV for N (1%; 8 molecules; 0.02 eV in the final-state part alone). In tests on Al, Cu or Ru, a line moved by 0.02 eV on average and 0.07 at most with the holes twice as far apart, at the same coverage (6 holes, in PBEsol); by 0.01 eV on average and 0.02 at most with a finer k-mesh (6 holes, in PBEsol); by 0.04 eV on average and 0.14 at most with a cutoff of 600 eV and exact projectors (6 holes, in r²SCAN). At the top of a tall species the holes' distance moved one by 0.11 eV. No thicker slab of a metal was tested. No shift of a surface species from a free molecule was checked against measurements, and such a one also has the error of the face's vacuum level. The lines are for this coverage, and include the field of the species in the other cells. In three PBEsol tests outside metals, a quarter of the coverage moved a line by 0.14 to 0.37 eV, or 14 to 27% of the species' change to the vacuum level. A line also depends on its structure: bonds 0.02 Å shorter moved one molecule's Hf 4f by 0.22 eV.", "doubts_on_the_structure": ["It counts as whole, but has 1 Si–Cl bond stretched by over 18%, and so has gone part of the way to a reaction."], "substrate": {"about": "Its own lines are of a hole in a supercell of 128 atoms of the bulk crystal, at the slab's calculated lattice. The scales' crystals have lattices of their own, so even a pure metal's line can differ a little from the one that sets its scale.", "binding_energy_eV": {"Ti 2p3/2": {"r²SCAN": 454.73, "RPBE": 454.75, "PBEsol": 454.76}, "N 1s": {"r²SCAN": 397.22, "RPBE": 397.22, "PBEsol": 397.43}}, "clean_face's_work_function_eV": {"r²SCAN": 2.71, "RPBE": 2.63, "PBEsol": 2.91}, "work_function_with_the_species_in_r²SCAN_eV": 3.28}, "lines": [{"line": "Si 2p3/2", "atom": "Si1", "which_is": "Si in SiMe2Cl2, bonded to 2 C and 2 Cl, and to N of the surface", "atoms_like_it_with_itself": 1, "bond_lengths_ang": {"C": [1.88, 1.88], "Cl": [2.42, 2.43], "surface N": [1.75]}, "height_over_the_clean_face's_outermost_heavy_atom_ang": 2.0, "binding_energy_eV": {"r²SCAN": 102.21, "RPBE": 102.05, "PBEsol": 102.01}, "shifts": [{"from": "free SiMe2Cl2's Si bonded to 2 C and 2 Cl", "eV": {"r²SCAN": -3.15, "RPBE": -3.22, "PBEsol": -3.07}, "initial-state_part_in_r²SCAN_eV": -0.84, "final-state_part_in_r²SCAN_eV": -2.31}], "in_r²SCAN": {"bader_charge_without_and_with_the_hole_e": [2.77, 1.92], "species'_gain_of_bader_electrons_with_the_hole": 0.73, "correction_for_the_hole's_images_already_included_eV": -0.03}}, {"line": "Cl 2p3/2", "atom": "Cl2", "which_is": "Cl in SiMe2Cl2, bonded to Si, and to Ti of the surface", "atoms_like_it_with_itself": 2, "bond_lengths_ang": {"Si": [2.43], "surface Ti": [2.51]}, "height_over_the_clean_face's_outermost_heavy_atom_ang": 2.4, "binding_energy_eV": {"r²SCAN": 199.32, "RPBE": 199.25, "PBEsol": 199.22}, "shifts": [{"from": "free SiMe2Cl2's Cl bonded to Si", "eV": {"r²SCAN": -3.79, "RPBE": -3.86, "PBEsol": -3.68}, "initial-state_part_in_r²SCAN_eV": -1.41, "final-state_part_in_r²SCAN_eV": -2.38}], "in_r²SCAN": {"bader_charge_without_and_with_the_hole_e": [-0.74, -0.06], "species'_gain_of_bader_electrons_with_the_hole": 0.36, "correction_for_the_hole's_images_already_included_eV": -0.06}}, {"line": "C 1s", "atom": "C3", "which_is": "C in SiMe2Cl2, bonded to 3 H and Si", "atoms_like_it_with_itself": 2, "bond_lengths_ang": {"H": [1.09, 1.09, 1.09], "Si": [1.88]}, "height_over_the_clean_face's_outermost_heavy_atom_ang": 2.8, "binding_energy_eV": {"r²SCAN": 285.08, "RPBE": 285.01, "PBEsol": 284.95}, "shifts": [{"from": "free SiMe2Cl2's C bonded to 3 H and Si", "eV": {"r²SCAN": -2.73, "RPBE": -2.84, "PBEsol": -2.71}, "initial-state_part_in_r²SCAN_eV": -0.66, "final-state_part_in_r²SCAN_eV": -2.07}], "in_r²SCAN": {"bader_charge_without_and_with_the_hole_e": [-0.79, -1.45], "species'_gain_of_bader_electrons_with_the_hole": 0.39, "correction_for_the_hole's_images_already_included_eV": -0.07}}, {"line": "Ti 2p3/2", "atom": "Ti4", "which_is": "surface Ti bonded to 5 N, and to Cl of the species", "atoms_like_it_with_itself": 2, "bond_lengths_ang": {"N": [2.02, 2.08, 2.12, 2.14, 2.27], "species Cl": [2.51]}, "height_over_the_clean_face's_outermost_heavy_atom_ang": -0.1, "binding_energy_eV": {"r²SCAN": 454.81, "RPBE": 454.81, "PBEsol": 454.81}, "shifts": [{"from": "the substrate's own line", "eV": {"r²SCAN": 0.08, "RPBE": 0.05, "PBEsol": 0.05}, "initial-state_part_in_r²SCAN_eV": 0.18, "final-state_part_in_r²SCAN_eV": -0.1}], "in_r²SCAN": {"bader_charge_without_and_with_the_hole_e": [1.84, 1.46], "correction_for_the_hole's_images_already_included_eV": 0.0}}, {"line": "N 1s", "atom": "N5", "which_is": "surface N bonded to 5 Ti, and to Si of the species", "atoms_like_it_with_itself": 1, "bond_lengths_ang": {"Ti": [2.25, 2.25, 2.27, 2.27, 2.4], "species Si": [1.75]}, "height_over_the_clean_face's_outermost_heavy_atom_ang": 0.3, "binding_energy_eV": {"r²SCAN": 397.57, "RPBE": 397.51, "PBEsol": 397.7}, "shifts": [{"from": "the substrate's own line", "eV": {"r²SCAN": 0.35, "RPBE": 0.29, "PBEsol": 0.26}, "initial-state_part_in_r²SCAN_eV": 0.04, "final-state_part_in_r²SCAN_eV": 0.31}], "in_r²SCAN": {"bader_charge_without_and_with_the_hole_e": [-2.08, -1.65], "correction_for_the_hole's_images_already_included_eV": -0.01}}], "agreement_of_the_functionals": {"shifts_whose_sign_they_agree_on": 4, "shifts_whose_sign_they_disagree_on": 0, "other_shifts_within_0.1_eV_of_zero_in_one_or_more": 1, "their_mean_span": "0.12 eV, or 6% of the shifts' mean size"}, "clean_face's_top_atoms'_binding_energies_in_r²SCAN_eV": ["N bonded to 5 Ti, 0.0 Å deep: 396.83", "Ti bonded to 5 N, 0.2 Å deep: 454.80", "N bonded to 6 Ti, 2.2 Å deep: 397.44", "Ti bonded to 6 N, 2.2 Å deep: 454.55"], "structure": {"about": "In Å, with z along the outward normal. The atoms with lines are numbered, and the rest of the species and the slab's nearest atoms follow.", "cell_ang": [[10.77, 0.0, 0.0], [0.0, 10.77, 0.0], [0.0, 0.0, 21.0]], "atoms": ["Si1 0.00 0.00 0.00", "Cl2 0.47 -2.35 0.40", "C3 1.70 0.34 0.74", "Ti4 -0.43 2.19 -2.11", "N5 0.00 0.00 -1.75", "C -1.69 -0.34 0.75", "H -2.05 -1.34 0.49", "H -1.60 -0.30 1.84", "H -2.42 0.43 0.47", "H 1.61 0.33 1.83", "H 2.07 1.33 0.47", "H 2.41 -0.44 0.48", "Cl -0.47 2.34 0.40", "N -0.84 4.17 -2.09", "N -0.41 2.06 -4.18", "N 1.67 2.49 -2.08", "N -2.51 1.66 -2.08", "Ti 2.17 0.42 -2.17", "Ti -2.17 -0.43 -2.17", "Ti 0.43 -2.20 -2.11", "Ti 0.00 0.00 -4.15", "N 2.50 -1.67 -2.08", "N -1.67 -2.50 -2.08", "Ti -0.83 4.12 -4.21", "Ti 1.25 4.58 -2.21", "Ti -2.92 3.72 -2.21", "Ti 1.64 2.46 -4.20", "Ti -2.46 1.65 -4.20", "N 0.84 -4.17 -2.09", "N 0.41 -2.07 -4.18", "N 2.07 0.41 -4.18", "N -2.07 -0.41 -4.18", "N 4.15 0.83 -2.04", "N -4.15 -0.84 -2.04", "Ti 3.72 2.91 -2.21", "Ti -4.58 1.25 -2.21", "Ti 4.58 -1.26 -2.21"]}, "run_times": ["the ground state of a slab in VASP, in PBEsol and then RPBE and then r²SCAN (115 atoms): 2,178 s on 16 vCPUs (Intel Xeon).", "a core hole of a slab in VASP, in PBEsol and then RPBE and then r²SCAN, 5 runs (115 atoms): 1,911 to 3,504 s each on 16 vCPUs (AMD EPYC, Intel Xeon)."]}